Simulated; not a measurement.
{"formula": "C12H8O14Sr2", "space_group": "P-1", "property": "Seebeck coefficient against doping and temperature", "of": {"carriers": "electrons"}, "method": {"name": "Boltzmann equation at a constant relaxation time, on r²SCAN's bands with spin–orbit coupling and without rVV10", "program": "The DFT code and BoltzTraP2 26.3.1", "known_error": "In our only tests with gaps over 1 eV in r²SCAN, on three oxides and TiCoSb, whose gaps reach 2.2 eV, it fell short of all 14 measured coefficients, typically by a third."}, "notes": ["BoltzTraP2 interpolated the bands from 157 k-points that symmetry leaves distinct, and misses further points near the edges by about 1 meV.", "Each mass is that of one parabolic band with as many electrons and the same conductivity or Seebeck coefficient.", "While one sign of carrier conducts, the coefficient depends on how the relaxation time changes with energy, and not on its length. The second set of values has scattering in proportion to the density of states, which in doped crystals missed measurements by more, nearly always falling short, and sometimes had the wrong sign.", "The highest power factor is sought among the dopings of 10¹⁷ to 10²¹ per cm³ that give the coefficient the carriers' own sign, and leave the Fermi level within 0.5 eV of the gap.", "Doping only moves the Fermi level in the static crystal's bands, which is crude at 10²¹ per cm³. Phonon drag and polarons are left out, and whether the crystal can be so doped or so heated isn't calculated.", "The remaining notes are on the crystal's structure and ground state.", "The gap in r²SCAN+rVV10 is typically 20 to 30% too narrow, by our tests."], "caution": "Some of these results are doubtful; see the notes after them.", "structure": {"cell": {"a": 7.002, "b": 7.718, "c": 7.965, "alpha": 99.12, "beta": 107.92, "gamma": 103.03}, "sites": [["Sr", "2i", 0.1628, 0.3507, 0.3682], ["H", "2i", 0.1208, 0.9075, 0.3912], ["H", "2i", 0.158, 0.6646, 0.1381], ["H", "2i", 0.385, 0.6879, 0.2752], ["H", "2i", 0.4414, 0.2899, 0.9362], ["C", "2i", 0.027, 0.9333, 0.0616], ["C", "2i", 0.291, 0.0291, 0.6392], ["C", "2i", 0.3515, 0.6638, 0.7122], ["C", "2i", 0.3948, 0.0065, 0.8232], ["C", "2i", 0.4246, 0.8401, 0.857], ["C", "2i", 0.4693, 0.1636, 0.9659], ["O", "2i", 0.0195, 0.7768, 0.9857], ["O", "2i", 0.0745, -0.0023, 0.2303], ["O", "2i", 0.1715, 0.5582, 0.6776], ["O", "2i", 0.1631, 0.8791, 0.5174], ["O", "2i", 0.2401, 0.6125, 0.2293], ["O", "2i", 0.3261, 0.1811, 0.6063], ["O", "2i", 0.4767, 0.629, 0.638]], "relaxed_in": "r²SCAN+rVV10", "starting_structure": "a measured one from the Crystallography Open Database"}, "values": {"net_doping_per_cm3": [1e+18, 1e+19, 1e+20, 1e+21], "seebeck_coefficient_microvolt_per_K": {"300 K": [-717, -518, -319, -111], "600 K": [-732, -533, -333, -120], "900 K": [-734, -536, -336, -122]}, "seebeck_coefficient_with_scattering_by_density_of_states_microvolt_per_K": {"300 K": [-699, -501, -303, -106], "600 K": [-727, -528, -329, -118], "900 K": [-732, -534, -334, -121]}, "seebeck_coefficient_by_axis_microvolt_per_K": {"best conducting": {"300 K": [-720, -522, -322, -114], "600 K": [-733, -534, -334, -121], "900 K": [-735, -537, -337, -122]}, "second": {"300 K": [-700, -502, -303, -98], "600 K": [-727, -528, -329, -118], "900 K": [-733, -535, -335, -122]}, "third": {"300 K": [-674, -475, -276, -67], "600 K": [-705, -506, -306, -93], "900 K": [-716, -517, -317, -103]}}, "conductivity_over_relaxation_time_1e18_per_ohm_m_s": {"300 K": [0.0039, 0.039, 0.38, 3.2], "600 K": [0.0024, 0.024, 0.23, 2.0], "900 K": [0.0017, 0.017, 0.16, 1.4]}, "conductivity_over_relaxation_time_by_axis_1e18_per_ohm_m_s": {"best conducting": {"300 K": [0.01, 0.1, 1.0, 8.9], "600 K": [0.0066, 0.066, 0.65, 5.4], "900 K": [0.0046, 0.046, 0.46, 3.8]}, "second": {"300 K": [0.00061, 0.0061, 0.06, 0.45], "600 K": [0.00035, 0.0035, 0.034, 0.28], "900 K": [0.00024, 0.0024, 0.024, 0.19]}, "third": {"300 K": [0.00052, 0.0052, 0.05, 0.32], "600 K": [0.00024, 0.0024, 0.023, 0.17], "900 K": [0.00015, 0.0015, 0.015, 0.11]}}, "fermi_level_above_the_conduction_band_bottom_eV": {"300 K": [-0.17, -0.11, -0.05, 0.02], "600 K": [-0.38, -0.26, -0.14, -0.01], "900 K": [-0.6, -0.42, -0.24, -0.04]}, "conductivity_mass_in_electron_masses": {"300 K": [7.3, 7.3, 7.4, 8.8], "600 K": [12, 12, 12, 14], "900 K": [17, 17, 17, 21]}, "seebeck_mass_in_electron_masses": {"300 K": [5.7, 5.6, 5.5, 4.1], "600 K": [3.2, 3.2, 3.1, 2.2], "900 K": [2.2, 2.2, 2.1, 1.5]}, "highest_power_factor_over_relaxation_time_1e10_W_per_m_K2_s": {"300 K": 5.6, "600 K": 3.9, "900 K": 2.8}, "doping_at_that_power_factor_per_cm3": {"300 K": 4e+20, "600 K": 4e+20, "900 K": 4e+20}, "seebeck_coefficient_at_that_power_factor_microvolt_per_K": {"300 K": -194, "600 K": -202, "900 K": -205}, "gap_of_these_bands_eV": 2.9}, "ground_state": {"method": "r²SCAN+rVV10", "program": "dft", "energy_above_hull_meV_per_atom": 104, "magnetic_order": "none"}, "notes_on_the_results": {"notes": ["The electrons are so heavy that they may hop rather than move in bands, which the calculation assumes.", "The bands have a gap of 2.90 eV, against a gap of 2.90 eV without spin–orbit coupling.", "Within 0.3 eV of their bottom, the conduction bands have minima at the zone-boundary point k = (0.5, 0, 0) (one valley). Here k is in the reciprocal axes of the conventional cell. Valleys with a barrier of under 15 meV between them count as one.", "The values without an axis are for grains of all orientations side by side. In so low a symmetry the axes are the conductivity's principal ones, which are found anew at each doping and temperature. It can conduct under 5% as well along the third as it does at best, so the coefficient there is of little use."]}, "run_times": {"this_property": ["r²SCAN single point, 2 runs (36 atoms): 9 s (36 k-points) and 15 s (96 k-points) on 16 vCPUs (AMD EPYC).", "r²SCAN single point with band energies, 2 runs (36 atoms, 36 k-points): 11 s (bands at 14 k-points) and 24 s (bands at 115 k-points) on 16 vCPUs (AMD EPYC).", "r²SCAN+SOC single point with band energies, 2 runs (36 atoms, 36 k-points): 64 s (bands at 147 k-points) and 72 s (bands at 50 k-points) on 16 vCPUs.", "BoltzTraP2, band interpolation and Boltzmann transport (36 atoms, 12 bands, 157 irreducible k-points): 5 s on 4 vCPUs (AMD EPYC).", "BoltzTraP2, band interpolation and search for valleys (36 atoms, 12 bands, 157 irreducible k-points): 2 s on 4 vCPUs (AMD EPYC).", "Together these used 52 vCPU-minutes."]}}